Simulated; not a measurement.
{"material": "Rh(001) on Li₃PO₄(010) (lithiophosphate structure)", "family": "metal films on oxides and halides", "design": {"metal": "Rh(001)", "substrate": "Li3PO4(010)"}, "interface": "Rh(001) on Li₃PO₄(010) (lithiophosphate structure)", "metal_structure": "fcc", "model": "A clean film on a clean face, at 0 K. It is strained to a common cell with at least six of its atoms to a layer, and never to a smaller one or a multiple of that, even where the two lattices match, so it usually meets the face at many different sites. The work of adhesion is the work to part them, or twice the metal's surface energy if that is less. The contact angle follows from it by the Young–Dupré equation.", "method": "r²SCAN+rVV10 with PAW at 450 eV, in the DFT code. The learned potential PET-MAD searched for the face's reconstruction and the film's placing, and DFT relaxed the lowest that it found, with the ceramic's lower half held and the film's outer layers rigid. There is no dipole correction. Each material's crystal and surface energy, and an insulator's band edges, were calculated once beforehand, and aren't among this design's timed runs.", "check_against_measurements": {"summary": "The work of adhesion was compared with published wetting, mostly read at second hand (Harding 1970, Ogino 1973, Li 1992, Gladkikh 2015, and others). Nearly all is of liquid drops, whose works were divided by 0.78, the median ratio of the liquids' measured tensions to the calculated surface energies. On 46 pairs, changes were 0.73 J/m² off, against 0.84 for predicting none, but changes of substrate alone were no better than predicting none, and Fe, Co and Ni on silica came out about 1 J/m² too low. So the least change is supported only for a change of metal. A single contact angle, fitted to all pairs, does better, at 0.60. Pairs that reacted in the laboratory were left out, though some are allowed here, such as Ti on MgO. The angle was not scored, and the height and the barrier are unchecked. Three pairs that were found later, on Y₂O₃ and BaTiO₃, were missed by 0.4 to 0.6 J/m², and leave those figures nearly as they are. Only 16 of the listed crystals were compared, so the rest are unchecked, as are films of Sb, Bi and compounds.", "properties": {"work of adhesion": {"bar": "missed, with an error in a change of 0.73 J/m² where at most 0.45 was allowed, and 73% of signs right where 80% were needed", "least_change_taken_as_resolved": "0.8 J/m²"}}, "failed": {"a work of adhesion's change between two substrates": "an error in a change of 0.68 J/m², against a bar of 0.45 and 0.60 for predicting no change"}}, "work_of_adhesion_J_per_m2": 0.82, "work_to_part_J_per_m2": 0.82, "work_to_part_before_sides_relax_J_per_m2": 0.99, "work_to_part_by_PET_MAD_J_per_m2": 0.44, "given_back_as_sides_relax_J_per_m2": {"film": 0.07, "ceramic": 0.1}, "contact_angle_degrees": 137, "metal_surface_energy_J_per_m2": 3.08, "ceramic_surface_energy_mean_of_both_faces_J_per_m2": 0.69, "first_layer_above_highest_ceramic_atom_angstrom": 2.31, "first_layer_to_nearest_ceramic_atom": {"Rh–Li": {"least_angstrom": 2.58, "mean_angstrom": 2.88, "film_atoms": 12, "film_atoms_near_the_least": 9, "near_means_within_angstrom": 0.35}, "Rh–O": {"least_angstrom": 2.25, "mean_angstrom": 2.86, "film_atoms": 12, "film_atoms_near_the_least": 4, "near_means_within_angstrom": 0.35}, "Rh–P": {"least_angstrom": 3.2, "mean_angstrom": 3.82, "film_atoms": 12, "film_atoms_near_the_least": 5, "near_means_within_angstrom": 0.35}}, "in_the_top_angstrom_of_a_cell_of_the_bare_face": "3 O, 3 Li and 1 P", "area_angstrom2": 87.5, "film_principal_strains": [0.051, -0.0335], "angle_as_laid_between_film_shortest_in_plane_bond_and_face_shortest_repeat_degrees": 22.7, "k_mesh": [4, 2, 1], "electron_barrier_with_HSE06_edges_eV": 4.42, "ceramic_HSE06_gap_on_its_mesh_eV": 8.09, "barrier_range_over_the_middle_atoms_eV": 0.35, "barrier_definition": "The bulk's HSE06 conduction edge, lined up on the electrostatic potential at the slab's middle atoms, less the slab's r²SCAN+rVV10 Fermi level. The range is the span of those atoms' line-ups. That span is between single sites of a thin, relaxed slab, and isn't the mean's error. In 173 test designs the innermost atoms alone moved the mean by at most about 0.25 eV.", "bulk_HSE06_and_r2SCAN_edges_seconds_on_16_CPUs": 37, "crystals": ["Li₃PO₄ is indexed in Pmn21, with a = 6.056 Å, b = 5.193 Å, c = 4.814 Å, as DFT relaxed it. It started from the Crystallography Open Database's entry 9012500, which PET-MAD relaxed first."], "structure_relaxed_by_PET_MAD": {"cell_angstrom": [[0.0, 6.056, 0.0], [-14.442, 0.0, 0.0], [0.0, 0.0, 27.501]], "elements": ["Li", "Li", "Li", "Li", "Li", "Li", "O", "O", "O", "O", "O", "O", "O", "O", "O", "P", "P", "P", "Li", "Li", "Li", "O", "O", "O", "O", "O", "O", "Li", "Li", "Li", "P", "P", "P", "O", "O", "O", "O", "O", "O", "O", "O", "O", "Li", "Li", "Li", "Li", "Li", "Li", "Li", "Li", "Li", "Li", "Li", "Li", "O", "O", "O", "O", "O", "O", "O", "O", "O", "P", "P", "P", "Li", "Li", "Li", "O", "O", "O", "O", "O", "O", "Li", "Li", "Li", "P", "P", "P", "O", "O", "O", "O", "O", "O", "O", "O", "O", "Li", "Li", "Li", "Li", "Li", "Li", "Rh", "Rh", "Rh", "Rh", "Rh", "Rh", "Rh", "Rh", "Rh", "Rh", "Rh", "Rh", "Rh", "Rh", "Rh", "Rh", "Rh", "Rh", "Rh", "Rh", "Rh", "Rh", "Rh", "Rh", "Rh", "Rh", "Rh", "Rh", "Rh", "Rh", "Rh", "Rh", "Rh", "Rh", "Rh", "Rh", "Rh", "Rh", "Rh", "Rh", "Rh", "Rh", "Rh", "Rh", "Rh", "Rh", "Rh", "Rh"], "positions_angstrom": [[-9.55, 1.494, 5.554], [-4.736, 1.494, 5.554], [-14.364, 1.494, 5.554], [-9.55, 4.559, 5.559], [-4.736, 4.559, 5.559], [-14.364, 4.559, 5.559], [-7.692, 1.28, 5.5], [-2.878, 1.28, 5.5], [-12.506, 1.28, 5.5], [-7.691, 4.775, 5.501], [-2.877, 4.775, 5.501], [-12.505, 4.775, 5.501], [-5.634, 0.001, 6.161], [-0.82, 0.001, 6.161], [-10.448, 0.001, 6.161], [-7.188, 6.056, 6.186], [-2.374, 6.056, 6.186], [-12.002, 6.056, 6.186], [-7.221, 3.028, 6.254], [-2.407, 3.028, 6.254], [-12.035, 3.028, 6.254], [-5.253, 3.028, 6.551], [-0.439, 3.028, 6.551], [-10.067, 3.028, 6.551], [-7.653, 6.055, 7.674], [-2.839, 6.055, 7.674], [-12.467, 6.055, 7.674], [-9.625, 6.056, 7.948], [-4.811, 6.056, 7.948], [-14.439, 6.056, 7.948], [-9.577, 3.028, 8.024], [-4.763, 3.028, 8.024], [-14.391, 3.028, 8.024], [-8.04, 3.029, 8.049], [-3.226, 3.029, 8.049], [-12.854, 3.029, 8.049], [-5.282, 1.761, 8.741], [-0.468, 1.761, 8.741], [-10.096, 1.761, 8.741], [-5.282, 4.295, 8.741], [-0.468, 4.295, 8.741], [-10.096, 4.295, 8.741], [-7.213, 1.497, 8.813], [-2.399, 1.497, 8.813], [-12.027, 1.497, 8.813], [-7.213, 4.559, 8.813], [-2.399, 4.559, 8.813], [-12.027, 4.559, 8.813], [-9.6, 1.527, 10.583], [-4.803, 1.541, 10.633], [-14.466, 1.523, 10.615], [-9.613, 4.54, 10.594], [-4.821, 4.541, 10.633], [-14.441, 4.527, 10.607], [-7.656, 1.294, 10.676], [-2.867, 1.28, 10.721], [-12.535, 1.244, 10.67], [-7.664, 4.816, 10.698], [-2.892, 4.798, 10.706], [-12.498, 4.764, 10.666], [-5.621, 0.022, 11.448], [-0.827, -0.018, 11.422], [-10.457, 0.015, 11.356], [-7.162, 0.033, 11.418], [-2.367, 0.001, 11.436], [-11.997, -0.018, 11.38], [-7.221, 3.055, 11.477], [-2.426, 3.05, 11.522], [-12.02, 2.995, 11.426], [-5.269, 3.031, 11.854], [-0.474, 3.058, 11.786], [-10.066, 3.015, 11.714], [-7.695, 0.065, 12.87], [-2.867, -0.001, 12.905], [-12.487, -0.046, 12.848], [-9.646, 0.07, 13.145], [-4.814, 0.016, 13.286], [-14.409, -0.064, 13.22], [-9.601, 3.076, 13.189], [-4.785, 3.086, 13.319], [-14.378, 2.942, 13.228], [-8.056, 3.06, 13.224], [-3.245, 3.11, 13.336], [-12.84, 2.942, 13.2], [-5.259, 1.8, 14.068], [-0.478, 1.666, 13.884], [-10.149, 1.836, 13.943], [-5.394, 4.329, 14.017], [-0.401, 4.2, 14.039], [-10.099, 4.378, 13.834], [-7.204, 1.569, 13.958], [-2.407, 1.498, 14.023], [-11.991, 1.424, 13.948], [-7.345, 4.641, 14.002], [-2.296, 4.594, 14.071], [-11.994, 4.486, 13.888], [-10.859, 8.495, 16.352], [-9.628, 5.914, 16.41], [-8.409, 9.419, 16.421], [-13.248, 7.42, 16.42], [-12.053, 11.025, 16.478], [-16.87, 8.985, 16.456], [-15.685, 6.478, 16.432], [-14.481, 10.062, 16.262], [-19.234, 7.854, 16.272], [-18.034, 5.422, 16.439], [-21.691, 6.926, 16.488], [-20.465, 10.51, 16.335], [-10.236, 10.22, 18.223], [-9.046, 7.674, 18.235], [-7.801, 5.123, 18.221], [-12.646, 9.211, 18.197], [-11.468, 6.741, 18.232], [-16.264, 10.764, 18.24], [-15.067, 8.258, 18.212], [-13.857, 5.664, 18.237], [-18.667, 9.694, 18.217], [-17.495, 7.217, 18.23], [-21.072, 8.723, 18.22], [-19.872, 6.188, 18.234], [-10.848, 8.462, 20.107], [-9.644, 5.939, 20.107], [-8.441, 9.471, 20.107], [-13.255, 7.453, 20.107], [-12.051, 10.985, 20.107], [-16.865, 8.967, 20.107], [-15.662, 6.443, 20.107], [-14.458, 9.976, 20.107], [-19.272, 7.957, 20.107], [-18.069, 5.434, 20.107], [-21.679, 6.948, 20.107], [-20.476, 10.481, 20.107], [-10.246, 10.228, 22.001], [-9.042, 7.705, 22.001], [-7.839, 5.182, 22.001], [-12.653, 9.219, 22.001], [-11.45, 6.696, 22.001], [-16.264, 10.733, 22.001], [-15.06, 8.21, 22.001], [-13.857, 5.686, 22.001], [-18.671, 9.724, 22.001], [-17.467, 7.2, 22.001], [-21.078, 8.714, 22.001], [-19.874, 6.191, 22.001]]}, "structure_relaxed_by_DFT": {"cell_angstrom": [[0.0, 6.056, 0.0], [-14.442, 0.0, 0.0], [0.0, 0.0, 27.501]], "elements": ["Li", "Li", "Li", "Li", "Li", "Li", "O", "O", "O", "O", "O", "O", "O", "O", "O", "P", "P", "P", "Li", "Li", "Li", "O", "O", "O", "O", "O", "O", "Li", "Li", "Li", "P", "P", "P", "O", "O", "O", "O", "O", "O", "O", "O", "O", "Li", "Li", "Li", "Li", "Li", "Li", "Li", "Li", "Li", "Li", "Li", "Li", "O", "O", "O", "O", "O", "O", "O", "O", "O", "P", "P", "P", "Li", "Li", "Li", "O", "O", "O", "O", "O", "O", "Li", "Li", "Li", "P", "P", "P", "O", "O", "O", "O", "O", "O", "O", "O", "O", "Li", "Li", "Li", "Li", "Li", "Li", "Rh", "Rh", "Rh", "Rh", "Rh", "Rh", "Rh", "Rh", "Rh", "Rh", "Rh", "Rh", "Rh", "Rh", "Rh", "Rh", "Rh", "Rh", "Rh", "Rh", "Rh", "Rh", "Rh", "Rh", "Rh", "Rh", "Rh", "Rh", "Rh", "Rh", "Rh", "Rh", "Rh", "Rh", "Rh", "Rh", "Rh", "Rh", "Rh", "Rh", "Rh", "Rh", "Rh", "Rh", "Rh", "Rh", "Rh", "Rh"], "positions_angstrom": [[-9.55, 1.494, 5.554], [-4.736, 1.494, 5.554], [-14.364, 1.494, 5.554], [-9.55, 4.559, 5.559], [-4.736, 4.559, 5.559], [-14.364, 4.559, 5.559], [-7.692, 1.28, 5.5], [-2.878, 1.28, 5.5], [-12.506, 1.28, 5.5], [-7.691, 4.775, 5.501], [-2.877, 4.775, 5.501], [-12.505, 4.775, 5.501], [-5.634, 0.001, 6.161], [-0.82, 0.001, 6.161], [-10.448, 0.001, 6.161], [-7.188, 6.056, 6.186], [-2.374, 6.056, 6.186], [-12.002, 6.056, 6.186], [-7.221, 3.028, 6.254], [-2.407, 3.028, 6.254], [-12.035, 3.028, 6.254], [-5.253, 3.028, 6.551], [-0.439, 3.028, 6.551], [-10.067, 3.028, 6.551], [-7.653, 6.055, 7.674], [-2.839, 6.055, 7.674], [-12.467, 6.055, 7.674], [-9.625, 6.056, 7.948], [-4.811, 6.056, 7.948], [-14.439, 6.056, 7.948], [-9.577, 3.028, 8.024], [-4.763, 3.028, 8.024], [-14.391, 3.028, 8.024], [-8.04, 3.029, 8.049], [-3.226, 3.029, 8.049], [-12.854, 3.029, 8.049], [-5.282, 1.761, 8.741], [-0.468, 1.761, 8.741], [-10.096, 1.761, 8.741], [-5.282, 4.295, 8.741], [-0.468, 4.295, 8.741], [-10.096, 4.295, 8.741], [-7.213, 1.497, 8.813], [-2.399, 1.497, 8.813], [-12.027, 1.497, 8.813], [-7.213, 4.559, 8.813], [-2.399, 4.559, 8.813], [-12.027, 4.559, 8.813], [-9.609, 1.543, 10.592], [-4.826, 1.558, 10.642], [-14.476, 1.54, 10.613], [-9.629, 4.548, 10.61], [-4.841, 4.549, 10.635], [-14.445, 4.539, 10.599], [-7.67, 1.308, 10.67], [-2.892, 1.292, 10.708], [-12.543, 1.265, 10.651], [-7.686, 4.827, 10.699], [-2.917, 4.81, 10.689], [-12.505, 4.786, 10.65], [-5.641, 0.031, 11.447], [-0.846, -0.007, 11.388], [-10.466, 0.035, 11.351], [-7.184, 0.045, 11.419], [-2.387, 0.012, 11.418], [-12.009, 0.005, 11.368], [-7.253, 3.065, 11.503], [-2.449, 3.063, 11.51], [-12.03, 3.017, 11.409], [-5.299, 3.054, 11.852], [-0.507, 3.076, 11.751], [-10.086, 3.015, 11.73], [-7.722, 0.086, 12.867], [-2.877, 0.009, 12.887], [-12.51, -0.014, 12.828], [-9.684, 0.128, 13.166], [-4.825, 0.024, 13.264], [-14.433, -0.058, 13.175], [-9.644, 3.125, 13.212], [-4.801, 3.089, 13.314], [-14.395, 2.96, 13.19], [-8.099, 3.068, 13.259], [-3.261, 3.119, 13.318], [-12.858, 2.986, 13.141], [-5.276, 1.798, 14.044], [-0.466, 1.669, 13.837], [-10.235, 1.918, 14.007], [-5.412, 4.331, 14.025], [-0.426, 4.207, 14.011], [-10.133, 4.448, 13.806], [-7.229, 1.574, 13.982], [-2.392, 1.5, 13.997], [-12.081, 1.469, 13.928], [-7.36, 4.659, 13.985], [-2.323, 4.608, 14.05], [-12.039, 4.527, 13.876], [-10.816, 8.441, 16.258], [-9.601, 5.88, 16.386], [-8.382, 9.406, 16.391], [-13.233, 7.402, 16.389], [-12.022, 10.983, 16.438], [-16.848, 8.957, 16.418], [-15.647, 6.439, 16.404], [-14.461, 10.036, 16.223], [-19.218, 7.833, 16.24], [-18.011, 5.42, 16.414], [-21.665, 6.887, 16.453], [-20.433, 10.485, 16.269], [-10.204, 10.167, 18.18], [-9.007, 7.651, 18.199], [-7.774, 5.102, 18.197], [-12.614, 9.176, 18.151], [-11.442, 6.713, 18.188], [-16.241, 10.728, 18.208], [-15.04, 8.241, 18.171], [-13.819, 5.629, 18.198], [-18.642, 9.669, 18.175], [-17.464, 7.198, 18.199], [-21.04, 8.702, 18.172], [-19.841, 6.153, 18.194], [-10.82, 8.435, 20.068], [-9.616, 5.911, 20.068], [-8.412, 9.444, 20.068], [-13.226, 7.425, 20.068], [-12.023, 10.958, 20.068], [-16.837, 8.939, 20.068], [-15.634, 6.416, 20.068], [-14.43, 9.949, 20.068], [-19.244, 7.93, 20.068], [-18.041, 5.407, 20.068], [-21.651, 6.921, 20.068], [-20.448, 10.453, 20.068], [-10.218, 10.201, 21.962], [-9.014, 7.678, 21.962], [-7.811, 5.154, 21.962], [-12.625, 9.192, 21.962], [-11.421, 6.668, 21.962], [-16.235, 10.706, 21.962], [-15.032, 8.182, 21.962], [-13.828, 5.659, 21.962], [-18.642, 9.696, 21.962], [-17.439, 7.173, 21.962], [-21.049, 8.687, 21.962], [-19.846, 6.164, 21.962]]}, "run_times": ["search of a film's placings with PET-MAD (144 atoms): 192 s on 16 vCPUs (AMD EPYC).", "r²SCAN+rVV10 relaxation of a slab, 5 runs (48 to 144 atoms): 40 to 583 s each on 16 vCPUs (AMD EPYC, Intel Xeon).", "r²SCAN+rVV10 levels of a slab (144 atoms): 87 s on 16 vCPUs (AMD EPYC)."]}